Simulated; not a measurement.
{"formula": "ZnZrN2", "space_group": "P3m1", "property": "point defect", "of": {"defect": "interstitial H"}, "method": {"name": "r²SCAN supercell at one k-point, searched from several starting structures in PBEsol, corrected for its size, and set against HSE06's band edges", "program": "VASP 6.6.1, with our DFT code for the band edges and the permittivity, and pydefect 0.10.1 for the correction", "known_error": "Hydrogen's levels were 0.07 eV from measured ones on average in eight semiconductors, though in wide gaps it came out deep where a shallow state is also seen; formation energies were 0.5 eV off for Schottky and Frenkel pairs, nearly all in halides, and a like calculation of neutral oxygen vacancies was 0.8 eV off."}, "notes": ["Charges from +1 to −1 were calculated, in a supercell of 72 atoms whose images lie 9.8 Å apart. There, at one mean-value k-point, away from Γ, VASP relaxed twelve defect structures with PBEsol, and then, with r²SCAN, the best at each charge that the defect held. A relaxation stops, often at its first step in the second functional, once it is predicted to gain under 4 meV more in the first or 8 meV in the second, and that gain is counted. One that runs out of steps may have up to 50 meV left. The size correction (after Kumagai and Oba) uses a static permittivity of 14 to 48 by axis.", "Only its likeliest places were calculated, so a lower one may have been missed. Only the nearest neighbours are listed, so longer bonds may be left out. HSE06 often makes so wide a gap too narrow, by a few tenths of an eV or, in the widest, by over 2 eV, so levels may lie further from one edge or both than is given, and one just inside the true gap may be missed. The edges' error also passes into the formation energies of charged states, and of those with a shallow or localised carrier.", "The remaining notes are on the crystal's structure and ground state.", "The gap in r²SCAN is typically 20 to 30% too narrow, by our tests."], "caution": "Some of these results are doubtful; see the notes after them.", "structure": {"cell": {"a": 3.279, "c": 5.274}, "sites": [["Zn", "1a", 0, 0, 0], ["Zr", "1b", "1/3", "2/3", 0.4479], ["N", "1a", 0, 0, 0.6332], ["N", "1c", "2/3", "1/3", 0.1898]], "relaxed_in": "r²SCAN", "starting_structure": "a calculated one from the Materials Project"}, "values": {"host_band_gap_eV": 3.21, "stable_charges": [1, -1], "transition_levels": [{"charges": "+1/-1", "above_valence_band_eV": 2.3, "below_conduction_band_eV": 0.91}], "formation_energy_with_fermi_level_at_valence_band_top_eV": {"+1": -0.74, "-1": 3.86}, "formation_energy_with_fermi_level_in_mid_gap_eV": 0.87, "growth_for_these_energies": {"favours_the_defect": "most", "chemical_potentials_from_elements_at_0_K_eV": {"H": -0.71}, "in_equilibrium_with": ["H₂ gas at 1000 K and 1 bar"]}}, "ground_state": {"method": "r²SCAN", "program": "our DFT code", "energy_above_hull_meV_per_atom": 0, "magnetic_order": "none"}, "notes_on_the_results": {"notes": ["Aligned by the mean electrostatic potential, HSE06's valence-band top lies 0.52 eV below r²SCAN's, and its conduction-band bottom 0.21 eV above r²SCAN's, whose gap is 2.48 eV with the supercell's settings. Unless it is said below, a deep level stays put while those edges move, so its depth changes by that edge's shift.", "The level (+1/−1) takes more than one electron at once (negative U), and there the charge 0 lies 0.60 eV higher with its electron self-trapped (and its self-interaction taken out).", "At a charge of +1, it has 1 N at 1.03 Å. At a charge of −1, it has 1 Zr at 1.93 Å and 3 Zn at 1.97 Å.", "These further numbers aren't settled. The distortion that traps the electron costs 0.31 eV, so that its light would peak at 2.59 eV.", "With the Fermi level at the valence-band top, the formation energy is 2.16 eV at a charge of 0. By these runs that charge is never stable.", "H₂ is taken as no richer than at 1000 K and 1 bar, and all else is at 0 K. With the Fermi level less than 0.74 eV above the valence-band top its energy is below zero, so it would form until it had pushed the Fermi level back."]}, "run_times": {"this_property": ["Our DFT code, r²SCAN single point (4 atoms, 240 k-points): 5 s on 4 vCPUs (AMD EPYC).", "Our DFT code, HSE06 single point with band energies, 2 runs (4 atoms, 240 k-points): 15 s (bands at 1 k-point) and 16 s (bands at 2 k-points) on 16 vCPUs (AMD EPYC).", "Our DFT code, r²SCAN single point with band energies (4 atoms, 450 k-points, bands at 4 k-points): 5 s on 4 vCPUs (AMD EPYC).", "Our DFT code, r²SCAN DFPT Γ-point phonons, permittivity and Born charges with their ground state (4 atoms, 240 k-points, further k-points of its own for the field's response): 20 s on 4 vCPUs (AMD EPYC).", "pydefect, finite-size charge corrections, 16 runs: 2 to 4 s each on 4 vCPUs (AMD EPYC), summing to 50 s.", "Its runs, timed or not, include those on the perfect crystal, and any on an element, but not those behind its hull of competing phases."]}}